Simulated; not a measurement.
{"series": "cod* (cod is 1,5-cyclooctadiene, C8H12), on the clean faces of conductors", "what_changes": "the face", "about": "These values are gathered from the members' own records, and the series may have further members that aren't given here. A pair of members is compared in the methods that have both. The methods disagree on it if two put it in opposite orders, each by more than any stated margin, and it's otherwise too close to tell if one is within that margin. Signs are counted likewise. A percentage is null where the mean size is within the margin. Agreement between methods doesn't show that they're right.", "quantities": [{"quantity": "the energy of cod(g) → cod*, in eV", "methods_and_checks": ["Plane-wave PAW DFT. rev-vdW-DF2 made the structures and vibrations, from starts that learned potentials proposed, and r²SCAN+rVV10, optB88-vdW and RPBE are single points on those structures. optB88-vdW is close kin to rev-vdW-DF2, so their agreement shows little, and RPBE has no dispersion, so it binds large fragments too weakly. A star marks what is adsorbed. Each fragment is alone in its cell on a clean face, where a film that grows is crowded and rough. Energies are electronic, with no zero-point energy unless they say so. Against 9 binding energies of H, O and small molecules on Ru, Rh and Ir, derived from measurements, the mean absolute error was 0.33 eV (29% of the mean size) in rev-vdW-DF2, 0.49 (43%) in r²SCAN+rVV10, 0.33 (29%) in optB88-vdW and 0.29 (25%) in RPBE. In rev-vdW-DF2, all of them were too strong. RPBE's error is mostly that of NH₃ and two alkanes, which it binds too weakly or not at all. In rev-vdW-DF2, 7 differences between them of over 0.2 eV (0.61 on average) were 25% off, and 100% had the right sign. So rev-vdW-DF2 missed our pass mark (0.2 eV and 25%, with differences under 50% off and 85% right in sign). Trends between faces are barely tested. No measured case had a halogen, a precursor or a large ligand, or was on Mo or a compound."], "members": [{"member": "Cu(111)", "rev-vdW-DF2": -0.71, "r²SCAN+rVV10": -0.95, "optB88-vdW": -0.85, "RPBE": 0.47}, {"member": "Ir(100)", "rev-vdW-DF2": -2.84, "r²SCAN+rVV10": -3.3, "optB88-vdW": -2.72, "RPBE": -0.82}, {"member": "Ir(111)", "rev-vdW-DF2": -2.07, "r²SCAN+rVV10": -2.54, "optB88-vdW": -1.95, "RPBE": 0.05}, {"member": "Ir(211)", "rev-vdW-DF2": -3.26, "r²SCAN+rVV10": -3.78, "optB88-vdW": -3.17, "RPBE": -1.5}, {"member": "IrAl(110)", "rev-vdW-DF2": -1.85, "r²SCAN+rVV10": -2.23, "optB88-vdW": -1.66, "RPBE": -0.12}, {"member": "IrSi(011)", "rev-vdW-DF2": -1.87, "r²SCAN+rVV10": -2.36, "optB88-vdW": -1.67, "RPBE": -0.03}, {"member": "Pt(111)", "rev-vdW-DF2": -2.21, "r²SCAN+rVV10": -2.73, "optB88-vdW": -2.14, "RPBE": -0.17}, {"member": "PtSi(011)", "rev-vdW-DF2": -1.95, "r²SCAN+rVV10": -2.31, "optB88-vdW": -1.98, "RPBE": -1.0}, {"member": "Rh(100)", "rev-vdW-DF2": -2.36, "r²SCAN+rVV10": -2.82, "optB88-vdW": -2.28, "RPBE": -0.3}, {"member": "Rh(111)", "rev-vdW-DF2": -2.06, "r²SCAN+rVV10": -2.57, "optB88-vdW": -1.95, "RPBE": 0.06}, {"member": "Rh(211)", "rev-vdW-DF2": -2.73, "r²SCAN+rVV10": -3.17, "optB88-vdW": -2.69, "RPBE": -0.95}, {"member": "Ru(0001)", "rev-vdW-DF2": -2.36, "r²SCAN+rVV10": -2.85, "optB88-vdW": -2.04, "RPBE": -0.11}, {"member": "η₂-CuAl(001)", "rev-vdW-DF2": -1.38, "r²SCAN+rVV10": -1.35, "optB88-vdW": -1.53, "RPBE": -0.26}, {"member": "θ-CuAl₂(001)", "rev-vdW-DF2": -1.29, "r²SCAN+rVV10": -1.48, "optB88-vdW": -1.37, "RPBE": -0.29}, {"member": "θ-CuAl₂(101)", "rev-vdW-DF2": -0.66, "r²SCAN+rVV10": -0.7, "optB88-vdW": -0.77, "RPBE": 0.27}], "agreement": {"margin": 0.05, "all methods but RPBE": {"on_each_member's_sign": {"agree": 15, "disagree": 0}, "on_each_pair's_order": {"agree": 95, "disagree": 2, "too_close_to_tell": 8}}, "all methods": {"on_each_member's_sign": {"agree": 10, "disagree": 3, "too_close_to_tell": 2}, "on_each_pair's_order": {"agree": 70, "disagree": 27, "too_close_to_tell": 8}}, "r²SCAN+rVV10 against rev-vdW-DF2": {"on_each_member's_sign": {"agree": 15, "disagree": 0}, "on_each_pair's_order": {"agree": 99, "disagree": 1, "too_close_to_tell": 5}, "mean_difference": -0.369, "mean_absolute_difference_as_percent_of_the_mean_size": 18.9, "mean_absolute_difference_in_changes_between_members_as_percent_of_their_mean_size": 22.3}, "optB88-vdW against rev-vdW-DF2": {"on_each_member's_sign": {"agree": 15, "disagree": 0}, "on_each_pair's_order": {"agree": 97, "disagree": 1, "too_close_to_tell": 7}, "mean_difference": 0.0553, "mean_absolute_difference_as_percent_of_the_mean_size": 6.2, "mean_absolute_difference_in_changes_between_members_as_percent_of_their_mean_size": 18.5}, "RPBE against rev-vdW-DF2": {"on_each_member's_sign": {"agree": 10, "disagree": 3, "too_close_to_tell": 2}, "on_each_pair's_order": {"agree": 71, "disagree": 24, "too_close_to_tell": 10}, "mean_difference": 1.66, "mean_absolute_difference_as_percent_of_the_mean_size": 84.1, "mean_absolute_difference_in_changes_between_members_as_percent_of_their_mean_size": 65.0}}}]}